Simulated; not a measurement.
{"formula": "NiTa2O6", "space_group": "P4_2/mnm", "property": "relaxed structure and ground state", "method": {"name": "r²SCAN+D4", "program": "dft", "in_general": "The crystal is relaxed with density functional theory in a plane-wave PAW code, using r²SCAN+D4, with spin. That is r²SCAN, a meta-GGA functional, with the D4 correction for dispersion forces. DFT starts from a learned potential's guess (PET-MAD or PET-OMat) where that lies near the starting structure, and from the starting structure too where the guess goes far. A few collinear magnetic orders are tried wherever a moment survives, and the relaxation keeps the starting symmetry unless such an order lowers it. All this is at 0 K, for perfectly ordered crystals, without zero-point energy, spin–orbit coupling or a Hubbard U. D4 adds an attraction between pairs of atoms, whose strength goes by their elements, their numbers of neighbours and their estimated charges, and a term for triples. For many elements the pairs' strength can change abruptly with the number of neighbours, which put steps of up to 40 meV per atom in the energies of their measured crystals as we scaled the cells. Such steps turned up with Be, Na, Mg, K, Ca, Cr, Mn, Fe, Co, Ni, Rb, Sr, Tc, Ru, Pd, In, Sn, Cs, Ba, Eu, Re, Os, Tl and Pb, though seldom with some of them. Smaller ones, of up to about 7 meV per atom, also turned up with some of the other elements, most often Mo and W."}, "notes": ["The dispersion term of r²SCAN+D4 can change abruptly with an atom's number of neighbours. As we scaled measured crystals' cells, this put steps of up to 12 meV per atom in the energies of some with Ni. We didn't check this crystal or its elements' references for such a step. One could make its cell and energy wrong."], "values": {"volume_Å3_per_atom": 11.22, "density_g_per_cm3": 8.49, "formation_energy_eV_per_atom": -2.732, "band_gap_eV": 2.78, "least_direct_gap_eV": 2.78, "magnetic_order": "antiferromagnetic", "net_spin_moment_μB_per_formula_unit": 0.0, "largest_atomic_spin_moment_μB": 1.65}, "structure": {"cell": {"a": 4.718, "c": 9.076}, "sites": [["Ni", "2a", 0, 0, 0], ["Ta", "4e", 0, 0, 0.3313], ["O", "4f", 0.3089, 0.3089, 0], ["O", "8j", 0.2974, 0.2974, 0.3265]], "relaxed_in": "r²SCAN+D4", "starting_structure": "a measured one from the Crystallography Open Database", "before_relaxation": {"space_group": "P4_2/mnm", "cell": {"a": 4.722, "c": 9.15}, "sites": [["Ni", "2a", 0, 0, 0], ["Ta", "4e", 0, 0, 0.3316], ["O", "4f", 0.307, 0.307, 0], ["O", "8j", 0.297, 0.297, 0.327]]}}, "measured": ["Measured at an unlisted temperature: a = 4.722 Å and c = 9.150 Å (Müller-Buschbaum and Wichmann, Zeitschrift für anorganische und allgemeine Chemie, 1986; COD 2002356). The relaxed volume is 1.0% smaller. In the measured cell, the relaxed fractional coordinates put every atom within 0.02 Å of its measured place."], "notes_on_the_results": {"notes": ["Relaxed NiTa₂O₆: space group P4_2/mnm, 18 atoms in the primitive cell, 11.22 Å³ per atom, 8.49 g/cm³", "Neighbours: Ni has 6 O (2 at 2.06 and 4 at 2.08 Å) [NiO₆ octahedron, angles 81 to 99°]. Ta has 6 O (2 at 1.97, 2 at 1.98 and 2 at 1.99 Å) [TaO₆ octahedron, angles 80 to 97°]. O1 has 2 Ta at 1.99 Å and 1 Ni at 2.06 Å. O2 has 2 Ta at 1.97 and 1.98 Å and 1 Ni at 2.08 Å. The shortest Ni–Ta distance is 3.01 Å and Ta–Ta 3.06 Å.", "Formation energy: −2.732 eV per atom, from ferromagnetic fcc Ni (space group Fm-3m), bcc Ta (space group Im-3m) and O₂ molecules.", "Magnetism: antiferromagnetic, with no net moment. Spins are opposed in half of the Ni–Ni pairs at 4.72 Å and in half at 5.63 Å. The spins form (100) layers 2.4 Å apart, two up and two down. The moments within atomic spheres, whose radii are about 0.4 of each atom's shortest bond and so grow with it, are Ni ±1.65, O2 ±0.04 μB.", "This is the lowest state found from six collinear starts. On the structure relaxed from parallel spins, rougher runs with fewer k-points give the states these energies in meV per Ni, by the share of Ni–Ni pairs that are opposed: this order (half at 4.72 Å and half at 5.63 Å), −6.9; parallel, 0; none at 4.72 Å and half at 5.63 Å, +0.1; all at 4.72 Å and half at 5.63 Å, +0.2. With the full k-points, and relaxed only where that promised a gain, this state lies 6.9 meV per Ni below parallel spins. Relaxing this order promised next to no gain, so its structure is the one to which the parallel start relaxed. The list leaves out further states, from +0.3 up.", "Band gap (r²SCAN+D4): 2.78 eV, direct. That is in the zone of the magnetic cell, which is twice as large as the crystal's primitive cell and folds its bands."]}, "run_times": {"this_calculation": ["r²SCAN+D4 single point, 8 runs: from 9 s (18 atoms, 36 k-points, light settings) to 81 s (36 atoms, 18 k-points, spin-polarised, light settings) on 4 vCPUs (AMD EPYC), summing to 5.0 min.", "r²SCAN+D4 single point, 4 runs (spin-polarised): from 9 s (36 atoms, 32 k-points, light settings) to 29 s (36 atoms, 96 k-points) on 16 vCPUs (AMD EPYC), summing to 72 s.", "r²SCAN+D4 relaxation (18 atoms, 75 k-points, spin-polarised, 6 steps): 39 s on 16 vCPUs (AMD EPYC).", "r²SCAN+D4 single point with band energies, 3 runs (36 atoms, 96 k-points, spin-polarised): from 67 s (bands at 10 k-points) to 2.1 min (bands at 55 k-points) on 16 vCPUs (AMD EPYC), summing to 4.6 min.", "Together these used 2.1 vCPU-hours."]}}